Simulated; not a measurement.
{"formula": "Ge", "space_group": "Fd-3m", "property": "the electronic and static permittivities, Born charges and optical vibrations at Γ", "method": {"name": "the dielectric response, starting from the crystal as relaxed in r²SCAN+rVV10", "program": "our DFT code", "run_in": "r²SCAN+rVV10", "as_run": ["Our DFT code calculated the response to a field by perturbation theory in r²SCAN, and the vibrations at Γ from displacements in r²SCAN+rVV10, for the relaxed crystal."], "by_quantity": ["birefringence: r²SCAN, of the electrons alone, at long wavelengths; in size", "electronic permittivity: r²SCAN", "refractive index: r²SCAN, of the electrons alone, at long wavelengths"], "in_general": "Perturbation theory gives the electronic permittivity and, except in most magnets, the Born charges. Where it can't take the ground state's functional, another stands in. Harmonic vibrations give the ions' part. Against measurements, r²SCAN's electronic permittivity was typically 5% off (HSE06's 2%), at worst 31% high or 66% low, and the top frequency 3%. Across 120 crystals, r²SCAN's static permittivity was typically 4% off below 20, and 21% above. Our DFT code gives the electrons' response and force constants. A repeat uses VASP. Our own scripts take slopes where runs give only forces or Berry phases, impose symmetry and sum rules, find the modes, and apply Gonze and Lee's formulas.", "caveats": ["In our tests r²SCAN's ε∞ was 7% above measurement in GaAs, but 29% in Cu₂O, whose band edge has d states."]}, "notes": ["Our DFT code calculated the response to a field by perturbation theory in r²SCAN, and the vibrations at Γ from displacements in r²SCAN+rVV10, for the relaxed crystal.", "The Born charges are zero by symmetry."], "caution": "Some of these results are doubtful; see the notes after them.", "values": {"electronic_permittivity": "16.97 (in r²SCAN)", "static_permittivity": 17.0, "refractive_index": "4.119 (in r²SCAN)", "birefringence": "0 (in r²SCAN)", "lowest_optical_vibration_at_Γ_in_cm⁻¹": 299, "highest_vibration_at_Γ_without_the_longitudinal_shift_in_cm⁻¹": 299, "highest_vibration_at_Γ_with_the_longitudinal_shift_in_cm⁻¹": 299}, "structure": {"origin_choice": 2, "cell": {"a": 5.653}, "sites": [["Ge", "8a", 0.125, 0.125, 0.125]], "relaxed_in": "r²SCAN+rVV10", "starting_structure": "a measured one from the Crystallography Open Database"}, "notes_on_the_results": {"notes": ["Electronic permittivity ε∞, with the ions held: 16.97. Well below the gap and above the vibrations, the mean gives a refractive index of 4.119. In r²SCAN, whose gaps are usually too narrow, the least direct gap is only 0.47 eV, so the index and the figures that follow from it may be too large. In our tests r²SCAN's ε∞ was 7% above measurement in GaAs, but 29% in Cu₂O, whose band edge has d states.", "No vibration is polar, so the static permittivity is the same.", "Optical vibrations at Γ in cm⁻¹: 299 (×3)."], "on_the_method": {"caveats": ["In r²SCAN, whose gaps are usually too narrow, the least direct gap is only 0.47 eV, so the index and the figures that follow from it may be too large."]}}, "run_times": {"this_calculation": ["Our DFT code, r²SCAN+rVV10 finite-difference Γ-point phonons with their ground state (2 atoms, 1,024 k-points): 10 s on 4 vCPUs (Intel Xeon).", "Our DFT code, r²SCAN DFPT permittivity and Born charges with their ground state (2 atoms, 1,024 k-points, 4,704-point non-uniform k-mesh for the field's response in a reduced basis): 5.8 min on 4 vCPUs (Intel Xeon).", "Together these used 24 vCPU-minutes."]}}